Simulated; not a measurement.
{"formula": "Tl2NiAs2O6", "space_group": "P-1", "property": "refractive index and optical absorption", "method": {"name": "r²SCAN+U+rVV10 by independent particles, moved to HSE06's gap, without excitons, local fields, phonons or spin–orbit coupling", "program": "dft", "known_error": "We have no test on magnets, and in our tests on 54 other crystals with direct gaps over 1.2 eV, it missed the refractive index measured below the gap by 3% on average."}, "notes": ["In a magnet one shift for all transitions is crude, and those within an ion's own shell, which colour many such crystals, are missing. If p, d or f levels of Tl form a band edge, spin–orbit coupling mixes them, which can brighten a weak or forbidden transition, though not one that parity forbids, and can shrink the spread between polarisations.", "The onsets share the error of HSE06's gap. In our tests on 44 magnetic insulators of 3d metals, HSE06 missed the measured gap, mostly an edge of absorption, by 0.7 eV on average, and was usually too wide.", "The remaining notes are on the crystal's structure and ground state.", "In our tests on oxides of divalent Mn or Ni, the gap in r²SCAN with a U was mostly too narrow, by up to 1.8 eV.", "r²SCAN+U+rVV10 can choose the wrong magnetic order, or give one to a crystal that really has none.", "With a U, an order of the d orbitals can distort a crystal far more than it really does."], "structure": {"cell": {"a": 5.131, "b": 6.192, "c": 6.551, "alpha": 111.45, "beta": 107.33, "gamma": 92.65}, "sites": [["Tl", "2i", 0.2094, 0.6976, 0.4508], ["Ni", "1a", 0, 0, 0], ["As", "2i", 0.4894, 0.2865, 0.94], ["O", "2i", 0.1685, 0.734, 0.0121], ["O", "2i", 0.2965, 0.1541, 0.6563], ["O", "2i", 0.3704, 0.202, 0.1185]], "relaxed_in": "r²SCAN+U+rVV10 (U = 2.4 eV on Ni)", "starting_structure": "a calculated one from the Alexandria database"}, "values": {"refractive_index_at_long_wavelengths": 2.08, "electronic_permittivity": 4.32, "refractive_index_at_589_nm": 2.16, "refractive_index_at_589_nm_by_polarisation": {"nearly perpendicular to the ab plane": 2.08, "at 8° from a": 2.12, "at 12° from b": 2.26}, "birefringence_at_long_wavelengths": 0.129, "birefringence_at_589_nm": 0.178, "abbe_number": 18, "onset_of_direct_absorption_at_1_per_μm_eV": 3.36, "onset_above_band_gap_eV": 0.08, "onset_of_direct_absorption_at_10_per_μm_eV": 4.07, "direct_absorption_at_589_nm_per_μm": 0, "efficiency_of_an_ideal_solar_cell_0.5_μm_thick_by_direct_absorption_percent": 1.4}, "ground_state": {"method": "r²SCAN+U+rVV10", "program": "dft", "energy_above_hull_meV_per_atom": 168, "magnetic_order": "antiferromagnetic"}, "notes_on_the_results": {"notes": ["Every transition is moved up by 0.98 eV, which makes the least direct gap 3.30 eV, as in HSE06. That is also its band gap, to within 0.02 eV.", "The transition across r²SCAN+U+rVV10's least direct gap is weak: its Kane energy 2|p|²/m is 0.02 eV, as a mean over polarisations. The first transition at that point whose mean Kane energy is 1 eV or more lies 0.70 eV higher.", "Some polarisation reaches 1 per μm at 3.31 eV, and at 4.10 eV all of them do, a spread of 0.79 eV. The first polarisation lies at 20° from b and the last at 34° from c, 81° apart. In between, the strongest absorption falls back to 0.69 per μm, at 3.84 eV.", "Up to 10 eV, the mean ε₂, smoothed by 0.1 eV, has peaks of 2.7 at 4.3 eV, 4.5 at 5.3 eV and 4.5 at 6.6 eV.", "The remaining notes are on the crystal's structure and ground state.", "The crystal's relaxation began in space group C2/m with 11 atoms in the primitive cell, and didn't keep that symmetry."]}, "run_times": {"this_property": ["HSE06 single point with band energies, 2 runs (22 atoms, 24 k-points, bands at 6 k-points, spin-polarised): 52 s to 2.0 min each on 16 vCPUs.", "PBEsol+U single point, 4 runs (22 atoms, 8 k-points, spin-polarised): 15 to 18 s each on 4 vCPUs (Intel Xeon), summing to 66 s.", "PBEsol+U search for the lowest filling of the orbitals (22 atoms, 8 k-points, spin-polarised, light settings): 6.4 min on 4 vCPUs (Intel Xeon).", "HSE06 single point (22 atoms, 24 k-points, spin-polarised): 30 s on 16 vCPUs (AMD EPYC).", "r²SCAN+U+rVV10 single point with independent-particle optics (22 atoms, 120 k-points, 194 bands, k·p interpolation between the k-points, spin-polarised): 3.5 min on 16 vCPUs (Intel Xeon).", "r²SCAN+U+rVV10 single point with independent-particle optics (22 atoms, 120 k-points, 1 k-point for the optics, 44 empty bands, spin-polarised): 47 s on 16 vCPUs (AMD EPYC).", "Together these used 2.5 vCPU-hours."]}}